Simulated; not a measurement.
{"material": "amorphous InGaZnO₄", "defect": "Zn in place of Ga", "method": "These results are calculated by density functional theory, in the hybrid HSE06 unless a key names another functional. The film is modelled by 6 periodic cells, with no surface, which were chosen from 8 for a low energy and a wide gap. First the learned potential PET-MAD-S 1.6 quenched them from the melt at about 60 K/ps, with springs to keep hot anions from pairing. r²SCAN then aged each by keeping whichever of over 100 local disturbances lowered it, and r²SCAN+rVV10 relaxed it to zero stress. Plain r²SCAN then relaxed its atoms once more. Each site is a random Ga atom of a cell. The film only relaxes about the defect, and isn't melted or annealed with it, so an impurity that was there during growth may be bonded otherwise. Our plane-wave PAW DFT code relaxed each charge at fixed volume and spin, first in r²SCAN (500 eV) from distorted starts and from the neighbouring charges' structures, and then in HSE06 (450 eV) from the best of those, at the k-point (¼, ¼, ¼), with Γ too for the band edges. Spin–orbit coupling and zero-point motion are left out. Charged cells have Kumagai and Oba's correction, and vertical levels that of Gake et al., both in our own code, with the film's dielectric constants from perturbation theory in r²SCAN, at Γ in one to three of its cells.", "known_error": "In our tests, mostly on vacancies, H and main-group guests in oxides and nitrides, a site's thermodynamic level in HSE06 moved by 0.05 eV in VASP at the same structures (root mean square), by 0.2 in a cell four times as large, and by 0.2 with 60% more starts, which moved a mean of six sites by 0.1. Most hardly moved, and a few by 1 eV or more. Those starts moved HSE06's vertical levels by 0.4 eV, and formation energies in both HSE06 and r²SCAN by 0.2, apart from two sites in Si₃N₄. Where we compared them, HSE06's gaps of such cells lay from about 1.5 eV under measured ones (SiO₂ and AlN) to about 1 over (Nb₂O₅), so whether a level near an edge is in a real film's gap isn't settled.", "check_against_measurements": "In HSE06, eleven vertical levels in amorphous oxides were 0.9 eV from measured absorption, photoemission and detrapping energies (root mean square), which misses our bar of 0.6, though an absorption also has the attraction that these leave out. The error in a change was 1.2 eV, against 2.1 for predicting none. HSE06's thermodynamic levels in two silicate glasses failed against redox potentials in melts: under 80% of pairs were in order, and changes were worse than predicting none. A melt compensates each charge and these cells don't, and the errors follow the defect's charge, by about 1 eV for each unit.", "definitions": "A level is the Fermi level at which two relaxed charges are equal in energy, whatever barrier lies between them. A vertical level keeps the atoms of its first charge, and has no attraction between electron and hole. Each method's edges are its own highest filled and lowest empty levels of the same cell with nothing added. They can be tail states, and they and the film's own traps can lie on the miscoordinated atoms that a fast quench leaves. U is the level at which a charge gains an electron less that at which it loses one. It is given only at sites where every carrier is on or beside the defect, and the spin on the Zn changes in both steps with no bond between anions made or broken, so its mean needn't be the difference of the mean levels. A carrier counts as spread if under about half of it lies in a sphere of 15 atoms' volume. So small a cell can't hold a shallow, hydrogen-like state. A state with no unpaired electron is spin-restricted. Each method has its own state of each charge, which is the lowest that it found, except that one with a spread carrier has to be 0.7 eV lower to count, and one with a carrier trapped elsewhere 0.5 eV. Charges that weren't tried can be lower, as the film itself can trap further carriers. A bond is any contact within 0.45 Å of the covalent radii's sum that no third atom bridges at over 80°. Formation energies have the Fermi level at the method's own valence edge, and exchange atoms with hcp Zn and α-Ga. They leave out what the glass itself gained, where undoing the defect shows a gain. If the Zn held all the change, its formal valence would be the charge plus 3. An atom's spin or share is that in its Voronoi cell.", "charges_tried": ["0", "−1"], "site": "2 of 6", "place_angstrom": [6.29, 9.72, 11.12], "bonds_of_the_Ga_that_was_there_in_r2scan": "O at 1.81, O at 1.84, O at 1.84, O at 1.86 Å", "the_host_cells_atoms_by_number_of_bonds_in_r2scan": {"Ga": {"4": 6, "5": 8, "6": 1}, "In": {"5": 10, "6": 5}, "O": {"3": 24, "4": 36}, "Zn": {"4": 9, "5": 6}}, "structure_before_relaxing_made_from_the_r2scan_host": {"lattice_angstrom": [[10.762, 0.066, 0.097], [0.063, 10.805, 0.177], [0.095, 0.18, 10.939]], "positions_angstrom": {"Ga1": [2.59, 1.94, 9.95], "Ga2": [9.46, 5.18, 1.3], "Ga3": [8.39, 5.13, 3.94], "Ga4": [1.26, 4.55, 8.1], "Ga5": [4.01, 0.73, 1.12], "Ga6": [6.74, 2.55, 2.58], "Ga7": [10.68, 6.8, 5.81], "Ga8": [8.2, 8.57, 4.91], "Ga9": [0.87, 7.82, 10.65], "Ga10": [3.27, 10.95, 4.59], "Ga11": [10.82, 9.31, 8.26], "Ga12": [5.03, 8.96, 6.16], "Ga13": [10.84, 10.17, 5.41], "Ga14": [7.65, 3.0, 7.92], "In15": [9.28, 6.02, 9.02], "In16": [0.11, 2.49, 3.29], "In17": [4.53, 4.32, 8.61], "In18": [1.58, 4.73, 0.12], "In19": [3.79, 6.86, 1.08], "In20": [5.02, 1.25, 7.4], "In21": [2.47, 7.81, 7.76], "In22": [6.45, 4.66, 0.59], "In23": [7.12, 6.26, 6.6], "In24": [5.58, 7.35, 9.18], "In25": [9.94, 1.98, 0.24], "In26": [10.5, 1.49, 8.12], "In27": [7.66, 9.73, 8.04], "In28": [9.11, 10.71, 2.88], "In29": [1.54, -0.77, 1.87], "O30": [0.79, 1.58, 9.8], "O31": [6.65, 2.2, 6.33], "O32": [8.01, 4.81, 7.81], "O33": [10.56, 5.55, 7.14], "O34": [3.7, 5.92, 4.23], "O35": [1.93, 3.27, 3.97], "O36": [2.5, 5.78, 7.56], "O37": [8.74, 2.41, 9.47], "O38": [5.19, 3.3, 3.35], "O39": [0.21, 6.23, 1.0], "O40": [3.24, 0.99, 2.78], "O41": [0.17, 4.73, 9.59], "O42": [0.91, 6.65, 4.17], "O43": [9.47, 10.35, 9.03], "O44": [1.7, 10.01, 4.28], "O45": [2.45, 6.85, 10.43], "O46": [6.78, 5.02, 4.88], "O47": [5.78, 6.3, 1.88], "O48": [5.98, 2.78, 8.81], "O49": [10.55, 3.63, 1.44], "O50": [3.52, 1.16, 5.84], "O51": [9.92, 0.97, 4.46], "O52": [4.34, 8.73, 8.19], "O53": [4.11, 3.74, 6.53], "O54": [4.89, 8.53, 10.82], "O55": [5.25, 6.01, 7.52], "O56": [10.02, 9.07, 4.0], "O57": [6.51, 7.97, 5.59], "O58": [0.98, 3.03, 7.03], "O59": [4.65, 9.75, 4.46], "O60": [8.87, 6.41, 2.65], "O61": [7.66, 8.47, 0.38], "O62": [3.41, 2.37, 0.53], "O63": [7.3, 1.08, 3.52], "O64": [8.87, 6.82, 5.34], "O65": [8.54, 0.46, 0.73], "O66": [9.07, 2.29, 6.86], "O67": [7.85, 4.05, 2.41], "O68": [2.81, 10.54, 0.41], "O69": [7.53, 7.61, 8.38], "O70": [5.66, 10.69, 1.51], "O71": [9.84, 4.11, 4.41], "O72": [6.04, 10.35, 6.89], "O73": [6.3, 2.59, 0.79], "O74": [10.92, 0.94, 1.97], "O75": [0.5, 8.24, 6.59], "O76": [1.64, 9.1, 9.21], "O77": [10.29, 7.79, 9.43], "O78": [2.63, 3.78, 9.35], "O79": [3.59, 0.92, 8.82], "O80": [8.37, 5.52, 10.86], "O81": [0.57, 10.71, 7.01], "O82": [2.87, 4.91, 1.76], "O83": [3.44, 7.96, 5.93], "O84": [5.09, 5.59, 10.27], "O85": [6.61, 10.75, 9.64], "O86": [8.71, 9.92, 6.14], "O87": [10.83, 8.96, 1.07], "O88": [7.55, 9.1, 3.23], "O89": [2.63, 8.15, 2.28], "Zn90": [9.31, 9.74, 10.92], "Zn91": [3.38, 3.04, 2.48], "Zn92": [2.5, 2.79, 5.85], "Zn93": [7.36, 7.53, 2.01], "Zn94": [2.01, 5.19, 3.55], "Zn95": [7.1, 1.61, 10.35], "Zn96": [2.75, 7.88, 4.16], "Zn97": [6.07, 10.35, 3.41], "Zn98": [5.56, 3.35, 5.28], "Zn99": [5.35, 5.39, 3.52], "Zn100": [10.04, 3.86, 6.28], "Zn101": [10.63, 7.55, 2.73], "Zn102": [8.13, 1.13, 5.47], "Zn103": [3.49, 9.87, 9.66], "Zn104": [3.84, 5.79, 6.11], "Zn105": [6.29, 9.72, 11.12]}}, "gap_in_hse06_ev": 2.61, "gap_in_r2scan_ev": 1.39, "levels": [{"charges": "0/−1", "above_valence_edge_in_hse06_ev": 0.75, "below_conduction_edge_in_hse06_ev": 1.86, "above_valence_edge_in_r2scan_ev": 0.45, "notes_on_hse06": ["Here the spin changes on the atoms beside the Zn, and hardly on the Zn itself."]}], "vertical_levels": [{"from_charge": "0", "to_charge": "−1", "above_valence_edge_in_hse06_ev": 2.15, "below_conduction_edge_in_hse06_ev": 0.47}], "states_in_hse06": [{"charge": "0", "unpaired_electrons": 1, "carriers": "on or beside the defect", "lowest_of_the_charges_tried_at_fermi_levels": "below 0.75 eV", "formation_energy_in_r2scan_ev": 2.67, "bonds_of_the_added_Zn": "O at 1.86, O at 1.91, O at 1.93, O at 2.07 Å", "atoms_with_most_spin": [{"atom": "O61", "spin": 0.89, "from_the_added_atom_angstrom": 2.1, "bonds": "Zn at 1.98, Zn at 1.98, Zn at 2.07 Å"}], "other_minima": [{"uncorrected_energy_over_this_in_hse06_ev": -0.48, "unpaired_electrons": 1, "carriers": "some trapped elsewhere in the film"}], "unpaired_electrons_tried_in_either_method": [1], "starts": {"HSE06": 3, "r²SCAN": 10}, "largest_force_ev_per_angstrom": 0.02, "relaxed_positions_of_atoms_that_moved_over_0.15_angstrom": {"Ga1": [2.57, 2.13, 9.83], "Ga12": [5.13, 8.92, 5.78], "In20": [5.12, 1.02, 7.57], "O31": [6.65, 2.03, 6.4], "O32": [7.86, 4.81, 7.93], "O36": [2.29, 5.92, 7.35], "O47": [5.77, 6.17, 1.99], "O50": [3.69, 1.17, 5.81], "O52": [4.17, 8.76, 8.55], "O54": [5.19, 8.2, 11.09], "O57": [6.55, 7.84, 5.35], "O59": [4.71, 9.79, 4.21], "O61": [7.79, 8.58, 0.5], "O68": [2.89, 10.36, 0.54], "O70": [5.71, 10.95, 1.37], "O72": [5.94, 10.12, 6.87], "O78": [2.66, 3.92, 9.27], "O83": [3.49, 8.13, 5.94], "O85": [6.59, 10.85, 9.42], "O89": [2.48, 8.07, 2.35], "Zn90": [9.43, 9.87, 10.88], "Zn97": [6.14, 10.43, 3.17], "Zn98": [5.51, 3.12, 5.34], "Zn99": [5.39, 5.32, 3.66], "Zn103": [3.21, 9.99, 9.67], "Zn105": [6.15, 9.8, 10.98]}}, {"charge": "−1", "unpaired_electrons": 0, "lowest_of_the_charges_tried_at_fermi_levels": "above 0.75 eV", "formation_energy_in_r2scan_ev": 3.12, "correction_included_in_hse06_ev": 0.14, "bonds_of_the_added_Zn": "O at 1.91, O at 1.92, O at 1.96, O at 1.99 Å", "unpaired_electrons_tried_in_either_method": [0], "starts": {"HSE06": 2, "r²SCAN": 8}, "largest_force_ev_per_angstrom": 0.014, "relaxed_positions_of_atoms_that_moved_over_0.15_angstrom": {"In20": [5.14, 1.11, 7.57], "O70": [5.65, 10.84, 1.5], "O85": [6.59, 10.88, 9.44]}}]}